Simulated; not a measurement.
{"formula": "Nd2Zr2O7", "space_group": "Fd-3m", "property": "relaxed structure and ground state", "method": {"name": "PBE0", "program": "our DFT code", "in_general": "The crystal is relaxed with density functional theory in our DFT code, a plane-wave PAW code, using PBE0, a hybrid functional with a quarter of exact exchange, with spin. DFT starts from a learned potential's guess (PET-MAD or PET-OMat) where that lies near the starting structure, and from the starting structure too where the guess goes far. A few collinear magnetic orders are tried wherever a moment survives, and the relaxation keeps the starting symmetry unless such an order lowers it. All this is at 0 K, for perfectly ordered crystals, without zero-point energy, spin–orbit coupling, a Hubbard U or long-range dispersion forces. Here r²SCAN relaxes each crystal first and searches its magnetic orders. PBE0 then relaxes it again on a coarser k-mesh, and its energy is corrected to the usual mesh by the change that r²SCAN shows between the two. In HSE06, where we tested it, that leaves an error of about 2 meV per atom in an insulator, and up to 20 in a metal. Where both functionals give a crystal no moments and a gap of over 0.15 eV, and r²SCAN shows that the coarser mesh displaces its structure, that is corrected in the same way.", "caveats": ["Holding 4f in the core can leave false steps in formation energy against La and Lu, which keep it in the valence. We haven't measured them in PBE0. A frozen 4f shell overstates the lanthanides' contraction. In our r²SCAN tests against measured cells, insulators' volumes were typically 2% too large with Pr or Nd and 1 to 2% too small with Dy to Tm, against 0.5% too large with Y, La or Lu.", "Our PAW files hold the 4f electrons of Nd in the core, as those of a trivalent ion, so its 4f moments and levels are left out unless a method treats that shell by name."]}, "notes": ["Nd is calculated as trivalent, with its 4f electrons held in the core, so their moment and levels are left out. Its PAW file is pslibrary's, regenerated by Quantum ESPRESSO 7.5's atomic code with an added f projector that was set by agreement with VASP.", "Holding 4f in the core can leave false steps in formation energy against La and Lu, which keep it in the valence. We haven't measured them in PBE0. A frozen 4f shell overstates the lanthanides' contraction. In our r²SCAN tests against measured cells, insulators' volumes were typically 2% too large with Pr or Nd and 1 to 2% too small with Dy to Tm, against 0.5% too large with Y, La or Lu."], "values": {"volume_Å3_per_atom": 13.87, "density_g_per_cm3": 6.35, "formation_energy_eV_per_atom": -3.625, "band_gap_eV": 5.94, "least_direct_gap_eV": 5.98, "magnetic_order_without_4f_moments": "none"}, "structure": {"origin_choice": 2, "cell": {"a": 10.686}, "sites": [["Nd", "16c", 0, 0, 0], ["Zr", "16d", 0.5, 0.5, 0.5], ["O", "8a", 0.125, 0.125, 0.125], ["O", "48f", 0.4162, 0.125, 0.125]], "relaxed_in": "PBE0", "starting_structure": "a measured one from the Crystallography Open Database", "before_relaxation": {"space_group": "Fd-3m", "origin_choice": 2, "cell": {"a": 10.684}, "sites": [["Nd", "16c", 0, 0, 0], ["Zr", "16d", 0.5, 0.5, 0.5], ["O", "8a", 0.125, 0.125, 0.125], ["O", "48f", 0.4154, 0.125, 0.125]]}}, "measured": ["Measured at an unlisted temperature: a = 10.684 Å (Physica Status Solidi, Sectio B: Basic Research 101, 765, 1980; COD 1530978). The relaxed volume is 0.1% larger. In the measured cell, the relaxed fractional coordinates put every atom within 0.01 Å of its measured place."], "notes_on_the_results": {"notes": ["Relaxed Nd₂Zr₂O₇: space group Fd-3m, 22 atoms in the primitive cell, 13.87 Å³ per atom, 6.35 g/cm³", "Neighbours: Nd has 8 O (2 at 2.31 and 6 at 2.59 Å, the nearest two 180° apart). Zr has 6 O at 2.09 Å [ZrO₆ octahedron, angles 82 to 98°]. O1 has 4 Nd at 2.31 Å. O2 has 2 Zr at 2.09 Å (129° apart) and 2 Nd at 2.59 Å. The shortest Nd–Nd distance is 3.78 Å, Nd–Zr 3.78 Å and Zr–Zr 3.78 Å.", "Formation energy: −3.625 eV per atom, from double hcp Nd (space group P6_3/mmc), hcp Zr (space group P6_3/mmc) and O₂ molecules.", "Magnetism: no moments. Nd's 4f moment is left out, since its 4f electrons are held in the core.", "r²SCAN had relaxed the crystal to 13.96 Å³ per atom.", "Band gap (PBE0): 5.94 eV, indirect, from X to Γ. The least direct gap is 5.98 eV, at Γ. On this structure r²SCAN's gap is 4.17 eV, and its least direct gap is 4.19 eV."]}, "run_times": {"this_calculation": ["The learned potential PET-OMat, first guess at the structure, which DFT may not use (22 atoms): 9 s on 4 vCPUs (AMD EPYC).", "Our DFT code, r²SCAN single point, 4 runs (22 atoms): from 6 s to 21 s (both of those: 5×5×5 k-mesh) on 4 vCPUs, summing to 55 s.", "Our DFT code, r²SCAN relaxation (22 atoms, 3×3×3 k-mesh, 5 steps): 8 s on 4 vCPUs (Intel Xeon 6975P-C).", "Our DFT code, PBE0 relaxation (22 atoms, 2×2×2 k-mesh, 4 steps): 77 s on 16 vCPUs (Intel Xeon).", "Our DFT code, r²SCAN single point with band energies, 2 runs (22 atoms, 3×3×3 k-mesh): 10 s (bands at 5 k-points) and 18 s (bands at 20 k-points) on 4 vCPUs (AMD EPYC).", "Our DFT code, PBE0 single point (22 atoms, 16 k-points): 37 s on 16 vCPUs (Intel Xeon).", "Together these used 37 vCPU-minutes."]}}